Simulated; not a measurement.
{"material": "amorphous Si₅₂La₃₅Al₁₃ oxide", "nominal_atomic_percent": {"Al": 4.71, "La": 12.68, "O": 63.77, "Si": 18.84}, "how_its_cells_were_made": "The learned potential PET-MAD-S 1.6 cooled 6 melts of about 101 atoms (starting temperature 3900 to 4200 K) at 85 to 93 K/ps, with its pressure corrected to DFT's, to 45% of their starting temperature, and then to 300 K in a few ps. VASP, in r²SCAN+rVV10 without spin, then relaxed each glass's atoms and volume at 0 K. Springs kept the hot anions from pairing. So fast a quench leaves more disorder than a real glass has, and the composition may really crystallise or unmix.", "cell": "Number 3 of 6. One cell's values scatter about the glass's.", "atoms_in_the_cell": {"Al": 4, "La": 12, "O": 62, "Si": 19}, "structure": {"method": "A learned potential's quench, last relaxed in r²SCAN+rVV10 by our DFT code.", "cubic_cell_side_angstrom": 10.881, "positions_angstrom": {"Al": [[7.96, 4.54, 7.07], [2.77, 7.4, 3.71], [4.65, 5.41, 1.21], [6.11, 1.9, 7.78]], "La": [[4.51, 4.51, 5.2], [7.68, 10.04, 4.65], [0.89, 5.2, 5.2], [2.2, 2.23, 7.63], [1.06, 1.68, 3.95], [3.09, 6.2, 8.65], [3.71, 10.11, 2.88], [9.32, 0.42, 9.46], [6.44, 8.22, 0.05], [7.83, 4.46, 10.4], [9.21, 7.75, 7.34], [10.38, 7.11, 0.39]], "O": [[1.7, 7.15, 10.51], [3.0, 0.28, 8.51], [7.12, 4.28, 5.44], [9.76, 4.94, 1.16], [7.42, 0.53, 2.51], [6.17, 6.38, 1.75], [9.33, 8.19, 4.85], [0.99, 9.3, 6.94], [6.94, 0.35, 7.49], [2.85, 8.69, 5.01], [0.83, 7.37, 3.92], [1.9, 6.88, 6.71], [2.92, 4.79, 1.14], [5.48, 10.64, 4.82], [7.44, 0.37, 10.78], [10.6, 9.84, 0.04], [4.59, 7.77, 3.34], [7.06, 8.62, 2.79], [8.27, 6.75, 10.51], [0.59, 1.06, 6.27], [2.31, 3.32, 5.37], [3.33, 8.67, 7.8], [9.34, 2.63, 10.58], [9.28, 4.5, 8.3], [1.0, 4.51, 7.52], [3.16, 2.75, 10.44], [10.79, 3.77, 3.47], [5.3, 9.85, 9.05], [10.29, 8.99, 2.4], [4.84, 1.91, 6.5], [5.3, 4.42, 10.65], [5.36, 10.29, 1.25], [5.04, 4.3, 2.62], [6.45, 8.57, 6.95], [3.25, 2.37, 2.18], [10.68, 6.65, 8.71], [9.13, 1.09, 4.29], [3.12, 0.72, 4.7], [5.74, 2.04, 1.34], [0.22, 10.02, 4.61], [9.11, 5.64, 5.88], [8.66, 5.36, 3.33], [2.46, 8.17, 2.01], [7.87, 9.2, 8.96], [9.98, 0.78, 1.85], [7.3, 6.17, 7.56], [0.47, 1.84, 9.33], [5.4, 7.16, 9.02], [3.91, 4.02, 8.36], [3.24, 9.24, 10.46], [5.37, 2.02, 9.34], [4.75, 6.33, 6.67], [4.18, 6.97, 0.39], [0.4, 4.46, 9.99], [7.16, 3.26, 7.93], [1.46, 10.76, 2.15], [2.92, 5.74, 4.17], [6.71, 6.6, 4.46], [9.49, 10.18, 6.87], [8.52, 2.94, 2.36], [5.16, 2.19, 3.98], [0.96, 2.8, 0.96]], "Si": [[7.92, 5.52, 4.73], [0.06, 10.43, 6.21], [6.14, 7.34, 3.09], [0.02, 10.32, 1.56], [10.77, 5.04, 8.55], [4.64, 1.09, 5.12], [2.52, 3.26, 0.96], [10.63, 8.56, 3.97], [2.85, 7.89, 0.46], [8.78, 1.39, 2.77], [4.52, 3.31, 9.71], [9.53, 4.23, 2.57], [6.47, 0.57, 1.13], [0.05, 2.91, 10.46], [4.85, 2.72, 2.49], [3.65, 9.82, 8.97], [5.92, 7.02, 7.5], [2.31, 8.42, 6.51], [6.61, 9.77, 8.1]]}}, "density": {"method": "The volume that VASP's r²SCAN+rVV10 gave after the learned potential's quench.", "known_error": "It was 4% from the measured density (root mean square) in 45 oxide glasses and dense films.", "g_per_cm3": 4.25}, "thermal_conductivity": {"method": "Calculated by the harmonic theory of Allen and Feldman, in r²SCAN+rVV10 without spin, by our plane-wave PAW DFT code. That relaxed the cell's atoms again at its volume, to 0.003 eV/Å, and found its force constants by perturbation theory, at 500 eV and Γ. They were interpolated to 4×4×4 wavevectors, with the long-ranged forces of the Born charges. A mode's diffusivity sums its couplings to the others by the heat flux, and we gave that sum's delta function a Gaussian's standard deviation of 1.3 meV, which is four spacings of the lower half of the modes. The modes have Bose–Einstein statistics, and the structure is frozen at every temperature. Anharmonicity, the long free paths of sound waves, any electrons' heat and a film's interfaces are left out.", "known_error": "It usually reads low, and it failed its check on films. For about 55 bulk oxide glasses at room temperature, it gave a median 0.8 of the measured value, and 0.65 to 1.1 for eight in ten. About a quarter of those were measured as diffusivities, which we multiplied by our own heat capacities. For 19 oxide and nitride films the median was 0.8 too, but that range was 0.5 to 1.6, and it predicted the changes between one laboratory's films no better than assuming none. In–Zn and In–Ga–Zn oxides read 0.45 to 0.75, and no oxide of Hf or Zr could be checked. Other temperatures are nearly unchecked, and the cold values can be much lower still, as Si₃N₄'s was at 100 K.", "at_300_k_w_per_m_k": 0.745, "along_x_y_and_z_at_300_k_w_per_m_k": [0.736, 0.778, 0.722], "by_temperature_w_per_m_k": {"100 K": 0.387, "150 K": 0.528, "200 K": 0.625, "250 K": 0.695, "300 K": 0.745, "400 K": 0.813, "500 K": 0.855, "600 K": 0.881}}, "dielectric_response": {"method": "Perturbation theory in r²SCAN+rVV10 by our DFT code, on a shifted 2×2×2 mesh, with the ions' part from the harmonic modes at Γ. One soft mode can dominate that part in a cell.", "known_error": "These weren't themselves checked against measurements. In 356 oxide cells both constants were a median 2% above those of a method in VASP, whose static constant erred by about 25% against measured oxides. That one was 1.6 to 1.8 times too high for five of nine films with much La or Zr, and only 0.4 to 0.6 of the four highest measured constants, those of Nb₂O₅, SrTa₂O₆, LaLuO₃ and a bismuth borate.", "electronic_dielectric_constant": 3.12, "static_dielectric_constant": 12.2, "mean_born_charges_e": {"Al": 2.84, "La": 4.03, "O": -1.95, "Si": 3.22}}, "run_times": ["r²SCAN+rVV10 relaxation, perturbation theory with a field and Allen–Feldman sums in our DFT code (97 atoms): 462 s on 16 vCPUs (AMD EPYC)."]}